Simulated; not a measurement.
{"formula": "V7Rh6", "space_group": "R-3m", "property": "electric field gradients and quadrupole couplings", "method": {"name": "r²SCAN", "program": "dft", "known_error": "In our tests on 74 crystals, none a known magnet or with a U, 83 quadrupole couplings lay typically 10% from the measured ones, but small ones can be far off, and in four salts with nearly degenerate d orbitals Fe's Mössbauer splittings were mostly 1.6 to 3 times too large."}, "notes": ["The gradients are for atoms at rest. Vzz is the tensor's principal value of largest size. A coupling is the size of eQVzz/h, for the isotope's tabulated quadrupole moment Q (Stone, IAEA, INDC(NDS)-0833, 2021). A site's number counts its element's sites in the structure's order.", "The remaining notes are on the crystal's structure and ground state.", "r²SCAN can give a metal moments that are too large, or that the real one lacks, and can choose the wrong order.", "r²SCAN's large moments on V made several metals' volumes over 5% too large in our tests."], "caution": "Some of these results are doubtful; see the notes after them.", "structure": {"cell": {"a": 5.092, "c": 24.58}, "sites": [["V", "3a", 0, 0, 0], ["V", "6c", 0, 0, 0.1646], ["V", "6c", 0, 0, 0.3541], ["V", "6c", 0, 0, 0.4569], ["Rh", "18h", 0.1639, 0.8361, 0.7455]], "relaxed_in": "r²SCAN", "starting_structure": "a guess, made by putting other elements into a known structure and scaling its cell"}, "values": {"sites": {"V1": {"Vzz_1e21_V_per_m2": -2.87, "asymmetry": 0.03, "Vzz_axis": "along c", "isotope": "51V", "quadrupole_coupling_size_MHz": 3.61, "highest_NQR_line_MHz": 0.774}, "V2": {"Vzz_1e21_V_per_m2": -3.7, "asymmetry": 0.01, "Vzz_axis": "along c", "isotope": "51V", "quadrupole_coupling_size_MHz": 4.65, "highest_NQR_line_MHz": 0.996}, "V3": {"Vzz_1e21_V_per_m2": -0.76, "asymmetry": 0.07, "Vzz_axis": "along c (towards a neighbouring V)", "isotope": "51V", "quadrupole_coupling_size_MHz": 0.957, "highest_NQR_line_MHz": 0.205}, "V4": {"Vzz_1e21_V_per_m2": 4.35, "asymmetry": 0.04, "Vzz_axis": "along c (towards a neighbouring V)", "isotope": "51V", "quadrupole_coupling_size_MHz": 5.47, "highest_NQR_line_MHz": 1.17}, "Rh": {"Vzz_1e21_V_per_m2": 5.2, "asymmetry": 0.6}}}, "ground_state": {"method": "r²SCAN", "program": "dft", "energy_above_hull_meV_per_atom": 197, "magnetic_order": "antiferromagnetic"}, "notes_on_the_results": {"notes": ["By Löwdin's projections, V1's d orbitals hold 3.91 electrons, and dxy + dx²−y² − (dxz + dyz)/2 − dz² is −0.04, with z along the axis of Vzz; V2's d orbitals hold 3.82 electrons, and dxy + dx²−y² − (dxz + dyz)/2 − dz² is −0.01, with z along the axis of Vzz; V4's d orbitals hold 3.97 electrons, and dxy + dx²−y² − (dxz + dyz)/2 − dz² is −0.48, with z along the axis of Vzz. These counts move charge from anions to cations, so they compare only between sites with like neighbours, and to about 0.03 electron. A positive imbalance makes Vzz more positive, but uneven p orbitals, which aren't counted, often outweigh it.", "At Rh, a coarser mesh of k-points may change the gradient by up to a quarter, or by 0.04 × 10²¹ V/m² where it is small.", "The gradients are those of the magnetic state, whose order, uneven filling of the orbitals or slight distortion can give a site a gradient or an asymmetry that the structure's symmetry forbids. Where it makes a site's atoms differ, the largest is given. Vzz runs from +4.49 to +5.20 at Rh. An NQR line leaves out the hyperfine field of that order, which would split it.", "The remaining notes are on the crystal's structure and ground state.", "In its magnetic order, a distortion shifts atoms by up to 0.02 Å, which is averaged out in the structure that is given."]}, "run_times": {"this_property": ["r²SCAN single point with electric field gradients, 2 runs (26 atoms, spin-polarised): 1.8 min (128 k-points) and 3.3 min (250 k-points) on 16 vCPUs (AMD EPYC).", "r²SCAN single point (26 atoms, 256 k-points, spin-polarised): 3.7 min on 16 vCPUs (AMD EPYC).", "Together these used 2.3 vCPU-hours."]}}